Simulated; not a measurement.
{"formula": "Sr3CuIrO6", "space_group": "C2/c", "property": "vacancy", "of": {"defect": "Sr vacancy", "site": ["Sr", "8f", 0.1858, 0.4239, 0.3762], "charge": 0}, "method": {"name": "r²SCAN supercell, relaxed in a fixed cell", "program": "dft", "known_error": "In 25 pure metals the vacancy's energy was 0.3 eV from the measured one on average and up to 1.1 eV off, and five vacancies other than O's in compounds with a gap were 0.2 to 1.1 eV too low; no alloy or metallic compound was checked, and of magnetic compounds only two oxides, whose O vacancies were 0.3 and 0.9 eV too high."}, "notes": ["It is in an antiferromagnetic supercell of 88 atoms that repeats every 11.3 Å.", "In the compound the chemical potential of Sr is at most its element's, and wherever it is lower, the vacancy costs less by as much.", "Only the neutral defect was calculated, though in a crystal with a gap a charged one may cost less.", "An element's sites are numbered in the order in which the structure lists them.", "The values leave out spin–orbit coupling.", "The remaining notes are on the crystal's structure and ground state.", "The magnetic orders were compared without spin–orbit coupling, which is strong on Ir, and can change which is lowest.", "r²SCAN can choose the wrong magnetic order, or give one to a crystal that really has none."], "caution": "Some of these results are doubtful; see the notes after them.", "structure": {"cell": {"a": 9.299, "b": 9.75, "c": 6.697, "beta": 91.29}, "sites": [["Sr", "4e", 0, 0.1033, 0.25], ["Sr", "8f", 0.1858, 0.4239, 0.3762], ["Cu", "4e", 0, 0.6875, 0.25], ["Ir", "4c", 0.25, 0.25, 0], ["O", "8f", 0.057, 0.3412, 0.0353], ["O", "8f", 0.1463, 0.0757, 0.9298], ["O", "8f", 0.2109, 0.3178, 0.7159]], "relaxed_in": "r²SCAN", "starting_structure": "a measured one from the Crystallography Open Database"}, "values": {"formation_energy_with_its_atom_put_in_its_element_eV": 5.94, "the_same_with_no_atom_moved_eV": 6.95, "element_as": "fcc Sr (space group Fm-3m, ferromagnetic in r²SCAN, unlike the real metal; the moments lower that metal by about 8 meV per Sr atom)", "change_of_net_moment_muB": 0.0}, "ground_state": {"method": "r²SCAN", "program": "dft", "energy_above_hull_meV_per_atom": 0, "magnetic_order": "antiferromagnetic"}, "notes_on_the_results": {"notes": ["Those differ slightly, which adds to the error of any difference between the runs, and can by itself fail a check.", "Of the sites that DFT relaxed, the cheapest is Sr2.", "Relaxing moves the nearest atoms: 8 O by 0.05 to 0.20 Å outwards.", "The crystal's gap in r²SCAN is 0.34 eV, and the vacancy leaves 3.0 empty states in it, about 0.2 eV above the valence band.", "Many real oxides, nitrides and halides trap a hole on one or two anions beside a cation's vacancy, and a functional without exact exchange tends to spread it. So such a vacancy's empty levels may lie much deeper in the gap, and nothing here shows that it is a shallow acceptor.", "A learned potential (PET-OMat) gave DFT its first guesses, and found no other low minimum by pushing the atoms around this vacancy. 12 further starting structures for DFT had a new bond between two of the vacancy's anions. Those gave no clearly lower form. Also relaxed: another Sr2 from its first guess, 0.04 eV higher (its largest move is O's 0.20 Å); Sr1 from its first guess, 0.08 eV higher (its largest move is O's 0.17 Å); Sr1 from a starting structure with bonded anions, 3.51 eV higher (its largest move is O's 1.40 Å, its shortest new contact is O–O at 1.46 Å and its highest filled level lies about 0.1 eV above the valence band); Sr2 from a starting structure with bonded anions, 3.66 eV higher; Sr2 from a starting structure with bonded anions, 3.68 eV higher; another Sr2 from a starting structure with bonded anions, 3.72 eV higher; Sr2 from a starting structure with bonded anions, 3.86 eV higher; another Sr2 from a starting structure with bonded anions, 3.87 eV higher.", "The remaining notes are on the crystal's structure and ground state.", "Without a U, the gap in r²SCAN of a compound with moments on an open d shell can be several times too narrow."]}, "run_times": {"this_property": ["The learned potential PET-OMat, relaxations of a supercell with a vacancy (87 atoms, 3 defect positions): 2.2 min on 16 vCPUs (AMD EPYC).", "r²SCAN relaxation in a fixed cell, 18 runs (8 k-points, spin-polarised): from 1.7 min (88 atoms, 5 steps) to 4.3 min (87 atoms, 12 steps) on 16 vCPUs (AMD EPYC), summing to 55 min.", "r²SCAN single point, 33 runs (spin-polarised): from 17 s (22 atoms, 32 k-points) to 7.2 min (87 atoms, 36 k-points) on 16 vCPUs, summing to 59 min.", "r²SCAN single point, 3 runs (87 atoms, 8 k-points, spin-polarised): 3.9 to 9.0 min each on 16 vCPUs (AMD EPYC), summing to 17 min.", "r²SCAN relaxation in a fixed cell (87 atoms, 8 k-points, spin-polarised, 14 steps): 51 min on 16 vCPUs (AMD EPYC).", "Together these used 49 vCPU-hours.", "Its runs, timed or not, include those on the perfect crystal, but not any shared ones behind its element's energy."]}}